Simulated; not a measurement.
{"formula": "CaZnAsF", "space_group": "P4/nmm", "property": "band gap", "method": {"name": "HSE06, without phonons or spin–orbit coupling, but for the values that name the coupling", "program": "dft", "known_error": "In our tests on 150 semiconductors to which it gave 1 to 4 eV, HSE06 missed the measured gap by 0.3 eV on average, and was up to about 1 eV too narrow in ionic ones."}, "notes": ["In our tests on 16 gaps under 4 eV, HSE06 with the coupling was 0.2 eV narrower than measured on average, and it can be 1 eV narrower in an ionic crystal."], "values": {"band_gap_eV": 1.94, "gap_type": "direct", "valence_top_at": "Γ", "conduction_bottom_at": "Γ", "least_direct_gap_eV": 1.94, "band_gap_with_spin_orbit_eV": 1.86}, "structure": {"origin_choice": 2, "cell": {"a": 3.972, "c": 8.783}, "sites": [["Ca", "2c", 0.25, 0.25, 0.3562], ["Zn", "2a", 0.75, 0.25, 0], ["As", "2c", 0.25, 0.25, 0.8196], ["F", "2b", 0.75, 0.25, 0.5]], "relaxed_in": "r²SCAN", "starting_structure": "a calculated one from the Alexandria database"}, "ground_state": {"method": "r²SCAN", "program": "dft", "energy_above_hull_meV_per_atom": 29, "band_gap_eV": 1.49, "magnetic_order": "none"}, "notes_on_the_results": {"notes": ["The gap with spin–orbit coupling is HSE06's, less the 0.08 eV that the coupling takes from the gap in r²SCAN on this structure."]}, "run_times": {"this_property": ["HSE06 single point with band energies (8 atoms, 147 k-points, bands at 1 k-point): 28 s on 16 vCPUs (AMD EPYC).", "r²SCAN+SOC single point with band energies (8 atoms, 64 k-points, with a search for the band edges over many further k-points): 9 s on 16 vCPUs (AMD EPYC).", "Together these used 9.9 vCPU-minutes.", "Of these, the runs added for a study of the band edges with spin–orbit coupling (methods run: r²SCAN+SOC) used 2.4 vCPU-minutes.", "A calculation may also rest on runs that weren't added for it."]}}